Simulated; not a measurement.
{"formula": "CaLa2GaO", "space_group": "P4/mmm", "property": "Bader charges", "method": {"name": "r²SCAN, with Bader's analysis of the density", "program": "our DFT code", "known_error": "In our tests on over 100 crystals, our DFT code's and VASP's mean charges of an element differed by 0.01 e in the median, and by about 0.3 e at most, in perchlorates, where our DFT code's match a calculation with all the electrons."}, "notes": ["A Bader charge is not an oxidation state: in a salt it's usually smaller, and in an alloy it also counts how the atoms share the space.", "Our own script averages the atoms' charges, and gives any maximum of the density on a bond between two like atoms of a non-metal or metalloid to those atoms.", "Electrons between the atoms, as in an electride, count as an atom's unless the density has a maximum there."], "structure": {"cell": {"a": 5.03, "c": 4.755}, "sites": [["Ca", "1a", 0, 0, 0], ["La", "2e", 0, 0.5, 0.5], ["Ga", "1c", 0.5, 0.5, 0], ["O", "1b", 0, 0, 0.5]], "relaxed_in": "r²SCAN", "starting_structure": "a calculated one from the Alexandria database"}, "values": {"mean_charges_e": {"Ca": 1.25, "La": 1.16, "Ga": -2.07, "O": -1.5}, "mean_basin_volumes_Å3": {"Ca": 15.0, "La": 25.7, "Ga": 40.8, "O": 13.2}}, "ground_state": {"method": "r²SCAN", "program": "our DFT code", "energy_above_hull_meV_per_atom": 74, "magnetic_order": "none"}, "run_times": {"this_property": ["Our DFT code, r²SCAN single point with Bader charges (5 atoms, 686 k-points): 12 s on 4 vCPUs (AMD EPYC)."]}}